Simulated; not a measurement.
{"formula": "Pt6B", "space_group": "C2/c", "property": "surface energy and work function", "of": {"face": "(0 1 0)", "terminations": ["4 Pt, with 2 Pt at 1.36 Å beneath it as cut", "2 Pt, with Pt2B at 0.09 Å beneath it as cut"]}, "method": {"name": "r²SCAN on a slab", "program": "dft", "known_error": "In our r²SCAN tests, work functions were 0.2 eV too low on average and up to 0.7 (37 faces of 16 crystals), and five elements' mean surface energies within 21% of measurement; compounds' are untested."}, "notes": ["The surface stress is rough: in our test on one face of a metal, it went from 0.8 to 1.9 N/m with the mesh and the thickness.", "The cut breaks 51.2 Pt–Pt (2.81 to 2.98 Å) and 4.3 Pt–B (2.10 Å) bonds per nm², for the two new faces together.", "The slab's two sides differ, so its energy and stress are their means, and any pair of numbers is in the order of the terminations.", "The slab is bare and stoichiometric. A learned potential (PET-OMat) chose its cut and starting positions, from which r²SCAN relaxed it, with its middle held. A reconstruction may have been missed, and no other thickness was tried.", "The values leave out spin–orbit coupling."], "caution": "The crystal's structure or ground state is in some doubt; see the notes after the results.", "structure": {"cell": {"a": 5.006, "b": 8.58, "c": 9.505, "beta": 99.73}, "sites": [["Pt", "8f", 0.1144, 0.0809, 0.1223], ["Pt", "8f", 0.1307, 0.4086, 0.1206], ["Pt", "8f", 0.1304, 0.2468, 0.6217], ["B", "4e", 0, 0.5795, 0.25]], "relaxed_in": "r²SCAN", "starting_structure": "a calculated one, made by putting other elements into a structure from the Materials Project or the Crystallography Open Database and relaxing it with the learned potential PET-OMat", "slab": {"atoms": 42, "thickness_A": 12.9, "surface_cell": {"a": 5.01, "b": 9.51, "gamma": 99.7}}}, "values": {"mean_surface_energy_J_per_m2": 1.87, "work_function_eV": [5.27, 5.32], "mean_tensile_surface_stress_averaged_over_directions_N_per_m": 1.0, "outer_atoms_move_out_from_slab_middle_A": [{"Pt": -0.23}, {"Pt": -0.11}]}, "ground_state": {"method": "r²SCAN", "program": "dft", "energy_above_hull_meV_per_atom": 40, "magnetic_order": "none"}, "notes_on_the_results": {"notes": ["Another cut of this face gives 1.77 J/m².", "The remaining notes are on the crystal's structure and ground state.", "Another structure of this formula, one from our own calculations in space group Cc, lies 31 meV per atom below the crystal."]}, "run_times": {"this_property": ["The learned potential PET-OMat, first guess at the structure, which DFT may not use (14 atoms): 7 s on 4 vCPUs (AMD EPYC).", "The learned potential PET-OMat, screening and relaxations of candidate slabs, 3 runs (at most 112 atoms): from 61 s (1 face) to 4.8 min (16 faces) on 16 vCPUs, summing to 7.5 min.", "r²SCAN relaxation in a fixed cell, 4 runs (cell with vacuum): from 91 s (28 atoms, 64 k-points, 8 steps) to 1.9 min (42 atoms, 32 k-points, 5 steps) on 16 vCPUs, summing to 7.0 min.", "r²SCAN single point, 2 runs: 3 s (14 atoms, 847 k-points) and 4 s (28 atoms, 121 k-points, cell with vacuum) on one H100 GPU.", "r²SCAN single point, 5 runs: from 42 s (14 atoms, 1,056 k-points) to 91 s (42 atoms, 66 k-points, cell with vacuum) on 16 vCPUs (AMD EPYC), summing to 5.2 min.", "Together these used 5.2 vCPU-hours and 7 s of an H100.", "These runs were for 4 cuts of its faces together."]}}